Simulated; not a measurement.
{"formula": "K3NdAs2S8", "space_group": "C2/c", "property": "band gap under pressure", "method": {"name": "r²SCAN+rVV10, from cells of slightly less and more volume with the shape and atoms relaxed, at 0 K", "program": "our DFT code", "known_error": "In our tests of r²SCAN on nine mostly stiff crystals without moments, the gap's dE/d ln V was on average 1.0 eV from the measured one and its dE/dP 7 meV per GPa, though a soft crystal's error per GPa can be many times that; none of those tests used our PAW files with 4f in the core."}, "notes": ["With 4f held in the core, the band edges are those of the other electrons, and the real crystal may have a 4f level between them.", "The remaining notes are on the crystal's structure and ground state.", "Nd is calculated as trivalent, with its 4f electrons held in the core, so their moment and levels are left out. Its PAW file is pslibrary's, regenerated with an added f projector that was set by agreement with VASP.", "The gap in r²SCAN+rVV10 is typically 20 to 30% too narrow, by our tests."], "structure": {"cell": {"a": 10.399, "b": 18.656, "c": 8.76, "beta": 116.27}, "sites": [["K", "4a", 0, 0, 0], ["K", "4e", 0, 0.2364, 0.25], ["K", "4e", 0, 0.4965, 0.25], ["Nd", "4e", 0, 0.7433, 0.25], ["As", "8f", 0.2189, 0.379, 0.1067], ["S", "8f", 0.0109, 0.3587, 0.5123], ["S", "8f", 0.1854, 0.1749, 0.6475], ["S", "8f", 0.2006, 0.1701, 0.0607], ["S", "8f", 0.2451, 0.0084, 0.8708]], "relaxed_in": "r²SCAN+rVV10", "starting_structure": "a measured one from the Crystallography Open Database"}, "values": {"gap_slope_with_pressure_meV_per_GPa": -59.5, "gap_slope_with_log_volume_eV": 1.05, "least_direct_gap_slope_with_log_volume_eV": 1.06, "hydrostatic_bulk_modulus_GPa": 17.6}, "ground_state": {"method": "r²SCAN+rVV10", "program": "our DFT code", "energy_above_hull_meV_per_atom": 0, "band_gap_eV": 1.99, "magnetic_order_without_4f_moments": "none"}, "notes_on_the_results": {"notes": ["With 2% less and more volume (steps of 0.02 in ln V), and the shape and atoms relaxed, the pressure changes by +0.38 and −0.33 GPa, which is a bulk modulus of 17.6 GPa. Each 1% of volume changes a by 0.24%, b by 0.45% and c by 0.43%, and the angles too.", "The r²SCAN+rVV10 gap changes by −21 meV when squeezed and by +21 meV when stretched, so dE/d ln V is 1.05 eV and dE/dP is −59.5 meV per GPa.", "The least direct gap changes by −21 meV when squeezed and by +22 meV when stretched, so its dE/d ln V is 1.06 eV and its dE/dP is −60.4 meV per GPa."]}, "run_times": {"this_property": ["Our DFT code, r²SCAN+rVV10 relaxation in a fixed cell, 7 runs (28 atoms, 48 k-points): from 21 s (1 step) to 56 s (6 steps) on 16 vCPUs (AMD EPYC), summing to 4.8 min.", "Our DFT code, r²SCAN+rVV10 single point with band energies, 3 runs (28 atoms, 16 k-points, bands at 39 k-points): 19 to 38 s each on 16 vCPUs, summing to 79 s.", "Together these used 98 vCPU-minutes."]}}